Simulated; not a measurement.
{"formula": "Rb2OsO2Cl4", "space_group": "I4/mmm", "property": "electric field gradients and quadrupole couplings", "method": {"name": "r²SCAN+rVV10", "program": "dft", "known_error": "These runs use's own PAW data, which differ from the ground state's."}, "notes": ["The gradients are for atoms at rest. Vzz is the tensor's principal value of largest size. A coupling is the size of eQVzz/h, for the isotope's tabulated quadrupole moment Q (Stone, IAEA, INDC(NDS)-0833, 2021).", "Spin–orbit coupling is left out, which can move the gradients at and beside Os. In our tests it moved some heavy elements' by next to nothing, and Bi's in Bi₂Se₃ by over half.", "We haven't compared a gradient at Os with measurement, so the known error doesn't cover it.", "The remaining notes are on the crystal's structure and ground state.", "The gap in r²SCAN+rVV10 is typically 20 to 30% too narrow, by our tests."], "structure": {"cell": {"a": 6.993, "c": 9.041}, "sites": [["Rb", "4d", 0, 0.5, 0.25], ["Os", "2a", 0, 0, 0], ["O", "4e", 0, 0, 0.1919], ["Cl", "8h", 0.2427, 0.2427, 0]], "relaxed_in": "r²SCAN+rVV10", "starting_structure": "a calculated one, made by putting other elements into a structure from the Materials Project or the Crystallography Open Database and relaxing it with the learned potential PET-OMat"}, "values": {"sites": {"Rb": {"Vzz_1e21_V_per_m2": -1.76, "asymmetry": 0.0, "isotope": "87Rb", "quadrupole_coupling_size_MHz": 5.68, "highest_NQR_line_MHz": 2.84}, "Os": {"Vzz_1e21_V_per_m2": -68.1, "asymmetry": 0.0, "Vzz_axis": "along c (towards a neighbouring O)", "isotope": "189Os", "quadrupole_coupling_size_MHz": 1416, "highest_NQR_line_MHz": 708}, "O": {"Vzz_1e21_V_per_m2": -9.16, "asymmetry": 0.0, "isotope": "17O", "quadrupole_coupling_size_MHz": 5.67, "highest_NQR_line_MHz": 1.7}, "Cl": {"Vzz_1e21_V_per_m2": 20.6, "asymmetry": 0.07, "isotope": "35Cl", "quadrupole_coupling_size_MHz": 40.7, "highest_NQR_line_MHz": 20.4}}}, "ground_state": {"method": "r²SCAN+rVV10", "program": "dft", "energy_above_hull_meV_per_atom": 4, "magnetic_order": "none"}, "notes_on_the_results": {"notes": ["By Löwdin's projections in the DFT code, Os's d orbitals hold 5.97 electrons, and dxy + dx²−y² − (dxz + dyz)/2 − dz² is +0.98, with z along the axis of Vzz. These counts move charge from anions to cations, so they compare only between sites with like neighbours, and to about 0.03 electron. A positive imbalance makes Vzz more positive, but uneven p orbitals, which aren't counted, often outweigh it."]}, "run_times": {"this_property": ["r²SCAN+rVV10 single point with electric field gradients (9 atoms, 192 k-points): 27 s on 4 vCPUs (Intel Xeon).", "r²SCAN+rVV10 single point (9 atoms, 192 k-points): 26 s on 4 vCPUs (AMD EPYC).", "Together these used 3.5 vCPU-minutes."]}}